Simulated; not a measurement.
{"formula": "Y2Pt4Al3Si", "space_group": "P-4m2", "property": "optical response and colour of a metal", "method": {"name": "r²SCAN", "program": "dft", "known_error": "In our tests on 21 metals, its reflectance near 633 nm missed the measured one by 4 percentage points in the median, but by 19 to 28 in copper, TiN and AuAl₂, and in an earlier test by 38 in VN."}, "notes": ["The spectrum is that of independent particles, without local fields or spin–orbit coupling. The free electrons' damping isn't calculated, but taken as 0.1 eV. The transitions between bands are smeared by 0.1 eV, and their lifetimes, which would smooth peaks and dips, are left out.", "A reflectance is a flat surface's at normal incidence, and the colour is that of its mirror reflection in daylight. They and ε are means over polarisations. The film is free-standing and has that mean ε, and the sunlight is AM1.5G. The sphere is far smaller than the wavelength, and a value for a range is a mean over photon energy.", "The lowest plasmon is taken as the first energy at which ε₁ rises through zero with an ε₂ under 2, or under 5 if that zero is sharp. The strongest peak of energy loss can lie far higher. Over 8 eV ε₁ often grazes zero, so the plasmon can be many eV wide, and another zero could have counted. Its energy hasn't been tested against measurement."], "values": {"unscreened_plasma_energy_of_free_electrons_eV": 3.89, "least_unscreened_plasma_energy_over_polarisations_eV": 2.38, "polarisation_of_plasmon_and_onset": "across c", "lowest_plasmon_eV": 17.38, "interband_onset_eV": null, "reflectance_percent": {"450 nm": 46, "550 nm": 51, "633 nm": 61, "650 nm": 63}, "permittivity_at_633_nm": {"ε1": -7.5, "ε2": 13}, "interband_ε2": {"0.5 eV": 84, "0.75 eV": 57, "1 eV": 43, "1.25 eV": 30, "1.5 eV": 22, "2 eV": 12, "3 eV": 9.9, "5 eV": 8.3}, "plasmonic_quality_−ε1/ε2_at_633_nm": 0.58, "colour_CIELAB": {"L*": 77, "a*": 5, "b*": 7, "C*": 9}, "sunlight_absorbed_by_an_opaque_piece_percent": 39, "daylight_through_a_10_nm_film_percent": 36, "width_of_hyperbolic_range_eV": 0.0, "absorption_of_a_small_sphere_in_water_um2_per_um3": {"400 to 700 nm": 23, "700 to 1350 nm": 5.2}, "mean_interband_ε2_from_800_to_2500_nm": 45}, "structure": {"cell": {"a": 4.143, "c": 10.409}, "sites": [["Y", "2g", 0, 0.5, 0.2581], ["Pt", "1a", 0, 0, 0], ["Pt", "1b", 0.5, 0.5, 0], ["Pt", "2g", 0, 0.5, 0.6306], ["Al", "1c", 0.5, 0.5, 0.5], ["Al", "2g", 0, 0.5, 0.8655], ["Si", "1d", 0, 0, 0.5]], "relaxed_in": "r²SCAN", "starting_structure": "a calculated one from the Alexandria database"}, "ground_state": {"method": "r²SCAN", "program": "dft", "energy_above_hull_meV_per_atom": 28, "magnetic_order": "none"}, "notes_on_the_results": {"notes": ["The free electrons' plasma energy is 3.89 eV (4.5 across c and 2.4 along c). The plasmon is given for light polarised across c, where the crystal conducts best. That polarisation's ε₁ first rises through zero at 2.46 eV, but with an ε₂ of 11 that is too damped to count as a plasmon. The lowest zero that is sharp, or has little loss, is the plasmon at 17.38 eV. By axis, the lowest plasmons are: none under 8 eV (a zero at 2.46 eV is too damped) across c and 2.90 eV (a zero at 0.19 eV is too damped) along c.", "Up to 8 eV, the mean ε₂ of the transitions between bands has a local peak of 10 at 4.4 eV. For light polarised across c, the ε₂ of the transitions between bands is already over 1 at 0.3 eV, the lowest energy that is looked at, so no onset is given. A clear window, in which it stays under 1 just above the plasmon, is looked for only where the plasmon lies under 5 eV.", "At 633 nm, depending on the polarisation, it reflects 58% across c and 66% along c, a contrast of 8 points.", "Between 0.5 and 5 eV, a small sphere of it in water absorbs with its most prominent peak at 3.45 eV, where its cross-section for each volume is 40 μm² per μm³ and ε is −1.3 + 6.9i for the polarisation that absorbs most. By 5 eV that cross-section has risen further, to 59. The sphere's plasmon needs ε₁ near −3.5 and a small ε₂.", "From 2.91 eV to 3.59 eV, ε₁ is negative for one polarisation and positive for another, and that is the widest of several such stretches. But to count as hyperbolic it has to be larger in size than ε₂ in both, and no such range is 0.05 eV wide. Within that stretch it comes nearest at 3.28 eV, where ε is −2.6 + 8.7i across c and 3.4 + 6.3i along c."]}, "run_times": {"this_property": ["r²SCAN single point with independent-particle optics (10 atoms, 384 k-points, 192-point k-mesh for the optics, 139 bands, k·p interpolation between the k-points): 1.8 min on 4 vCPUs (AMD EPYC)."]}}